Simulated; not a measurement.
{"formula": "BaZrSb2", "space_group": "R-3m", "property": "Mössbauer parameters", "of": {"nucleus": "121Sb"}, "method": {"name": "r²SCAN+rVV10", "program": "dft", "known_error": "In our tests its isomer shifts missed 16 measured ones by 0.5 mm/s on average, and its quadrupole couplings missed 83 measured ones of various elements, three of them Sb's, by 10% in the median."}, "notes": ["The parameters are for atoms at rest. Velocities are for the γ ray of 37.13 keV. The coupling is eQVzz, for the ground level's tabulated quadrupole moment Q of −543 mb (Stone, IAEA, INDC(NDS)-0833, 2021).", "The isomer shift is against InSb, from the density at the nucleus by a straight line that is fitted to the measured shifts of 16 sites. In our tests that line put InSb itself at +0.47 mm/s, and not at zero. How well it ranks similar crystals hasn't been tested.", "Spin–orbit coupling is left out, which can move the gradients at and beside Sb. In our tests it moved some heavy elements' by next to nothing, and Bi's in Bi₂Se₃ by over half."], "structure": {"cell": {"a": 4.353, "c": 23.535}, "sites": [["Ba", "3a", 0, 0, 0], ["Zr", "3b", 0, 0, 0.5], ["Sb", "6c", 0, 0, 0.2342]], "relaxed_in": "r²SCAN+rVV10", "starting_structure": "a calculated one from the Alexandria database"}, "values": {"sites": {"Sb": {"isomer_shift_mm_per_s": 0.94, "quadrupole_coupling_mm_per_s": 1.2, "Vzz_1e21_V_per_m2": -2.73, "asymmetry": 0, "Vzz_axis": "along c"}}}, "ground_state": {"method": "r²SCAN+rVV10", "program": "dft", "energy_above_hull_meV_per_atom": 14, "magnetic_order": "none"}, "notes_on_the_results": {"notes": ["By Löwdin's projections, Sb's valence shell holds 1.56 s and 3.84 p electrons, of which the p orbital along the axis of Vzz holds 1.29 electrons, and the two across it 1.28 each on average. These counts move charge from anions to cations, so they compare only between sites with like neighbours, and to about 0.03 electron. In our tests an imbalance of under 0.2 electron followed the gradient poorly. In a few test crystals an s electron was worth about −19 mm/s of shift, and a p electron +1."]}, "run_times": {"this_property": ["r²SCAN+rVV10 single point with electric field gradients, 2 runs (4 atoms): 5 s (3,200 k-points) and 23 s (8,788 k-points) on 16 vCPUs.", "r²SCAN+rVV10 single point (4 atoms, 2,025 k-points): 36 s on 4 vCPUs (Intel Xeon).", "Together these used 9.9 vCPU-minutes."]}}